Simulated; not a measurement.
{"formula": "TaCuSn2", "space_group": "P4/nmm", "property": "orbital make-up of the electronic states", "method": {"name": "r²SCAN, with Löwdin's projections of the states", "program": "our DFT code", "known_error": "In our tests on 61 crystals, our DFT code and VASP agreed within 0.05 eV on a centre and 1 point on a share nine times in ten, but another choice of orbitals often changes a share by 10 to 60% of itself, and typically moves a centre by 0.1 eV, or by 0.3 for an early metal's d and 0.7 for a metal's p."}, "notes": ["Our DFT code projects the states on free atoms' orbitals, made orthogonal by Löwdin's method, and our own script averages over energy, so counts and shares are approximate.", "A shell's centre is the mean energy of the middle 80% of its filled states, over all its element's atoms, and its marks are the means around their 10% and 90% points. Its count includes its share of the bonds, so a formally empty shell has one too.", "Energies are from the Fermi level, and states are counted down to −12 eV, or −17 for Ta 5d, Sn 5s and Sn 5p. A shell may have gaps between its marks, so its centre is a mean and needn't be a level. Weight in a distant band can pull a mark far out, and the centre too.", "Densities of states are of both spins, and are converged to about 5%, except beside narrow peaks and in dips. Those at the Fermi level are averaged over about 0.1 eV, so beside a steep edge they take in its tail.", "The rest of the states lies in shells that aren't named, such as most elements' outer s, or in no orbital, as between the atoms. Most metals' empty p shells aren't projected on, so their neighbours' counts and shares take in part of that weight.", "These states are calculated without spin–orbit coupling, which would split Sn 5p and Ta 5d.", "The remaining notes are on the crystal's structure and ground state.", "r²SCAN puts grey tin, the reference for Sn, about 0.1 eV per atom too far below white tin, the metal (against the real difference in Mehl et al., arXiv:2010.07168). So a metal's formation energy can be about 0.1 eV too high for each Sn atom, as our fit to measured intermetallics also finds, with a wide scatter. That changes its energy above the hull only where elemental Sn is a competing phase."], "values": {"filled_shells": {"Ta 5d": {"electrons_per_atom": 4.4, "centre_eV": -2.49, "lower_mark_eV": -6.3, "upper_mark_eV": -0.6}, "Cu 3d": {"electrons_per_atom": 9.7, "centre_eV": -3.7, "lower_mark_eV": -4.7, "upper_mark_eV": -2.6}, "Sn 5s": {"electrons_per_atom": 1.3, "centre_eV": -8.49, "lower_mark_eV": -11.2, "upper_mark_eV": -3.7}, "Sn 5p": {"electrons_per_atom": 2.8, "centre_eV": -4.16, "lower_mark_eV": -8.4, "upper_mark_eV": -1.5}}, "states_at_the_fermi_level_per_eV_per_atom": 0.29, "mean_states_per_eV_per_atom_in_ranges_from_the_fermi_level": {"−1.5 to 0 eV": 0.39, "−0.3 to 0 eV": 0.28, "0 to 0.3 eV": 0.23, "0 to 1.5 eV": 0.6}, "shares_at_the_fermi_level_percent": {"Ta 5d": 73, "Sn 5p": 15, "Cu 3d": 5, "Sn 5s": 3, "the rest": 5}, "states_at_the_fermi_level_per_eV_per_atom_of_its_element": {"Ta 5d": 0.84, "Cu 3d": 0.052, "Sn 5s": 0.02, "Sn 5p": 0.084}}, "structure": {"origin_choice": 2, "cell": {"a": 4.054, "c": 9.03}, "sites": [["Ta", "2c", 0.25, 0.25, 0.2595], ["Cu", "2a", 0.75, 0.25, 0], ["Sn", "2b", 0.75, 0.25, 0.5], ["Sn", "2c", 0.25, 0.25, 0.8198]], "relaxed_in": "r²SCAN", "starting_structure": "a guess, made by putting other elements into a known structure and scaling its cell"}, "ground_state": {"method": "r²SCAN", "program": "our DFT code", "energy_above_hull_meV_per_atom": 188, "magnetic_order": "none"}, "notes_on_the_results": {"notes": ["Within 1.5 eV of the Fermi level the density of states, per eV and atom and averaged over about 0.1 eV, is highest (1.01) at +0.95 eV. Within 1.5 eV of the Fermi level it is lowest (0.19) at +0.20 eV."]}, "run_times": {"this_property": ["Our DFT code, r²SCAN single point with density of states (8 atoms, 324 k-points, 2,048-point k-mesh for the density of states): 18 s on 16 vCPUs (AMD EPYC)."]}}